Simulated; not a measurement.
{"formula": "Ni3Rh4Ir2", "space_group": "C2/m", "property": "magnetocrystalline anisotropy and orbital moments", "method": {"name": "r²SCAN with spin–orbit coupling, in the projected form, by second variation, summed by tetrahedra, without the spins' canting", "program": "dft", "known_error": "On 20 ferromagnetic metals in our tests, given their measured structures and orders, it had the measured easy direction for 16 and the anisotropy constant within a factor of two for 10, but another order can reverse its sign. r²SCAN has no unique form for spins that can tilt. On 60 random magnets with small cells, in the DFT code but with smearing, older PAW data and coarser k-meshes, the spin–orbit part in its multicollinear form, which we trust less, differed from the projected form's by a median of 21%, and had the other sign for 6."}, "notes": ["The anisotropy field is 2K/M, the magnetic hardness is √(K/μ₀M²), and the bound on the energy product is for a coercivity as large as that field.", "With so heavy an element, second variation can be a third off a self-consistent result.", "The anisotropy is for 0 K, and includes the dipolar energy. We haven't tested the orbital moments against measurements.", "An element's sites are numbered as they come in the structure.", "The remaining notes are on the crystal's structure and ground state.", "r²SCAN can give a metal moments that are too large, or that the real one lacks, and can choose the wrong order."], "values": {"anisotropy_constant_MJ_per_m3": 2.38, "anisotropy_energy_meV_per_magnetic_atom": 0.58, "easy_axis": "[−0.29 0 1]", "hard_axis": "[1 0 0.61]", "direction_is_clear_of_the_k_point_error": true, "anisotropy_field_T": 15, "magnetic_hardness_parameter": 4.22, "bound_on_the_energy_product_kJ_per_m3": 33, "spin_magnetisation_T": 0.41, "orbital_moments_μB": {"spins along [−0.29 0 1]": {"Ni1": 0.031, "Ni2": 0.069, "Rh1": 0.037, "Rh2": 0.017, "Ir": 0.016}, "spins along b": {"Ni1": 0.02, "Ni2": 0.054, "Rh1": 0.025, "Rh2": 0.023, "Ir": 0.012}}}, "structure": {"cell": {"a": 8.376, "b": 3.715, "c": 7.908, "beta": 108.89}, "sites": [["Ni", "2a", 0, 0, 0], ["Ni", "4i", 0.3324, 0, 0.4439], ["Rh", "4i", 0.0023, 0, 0.3401], ["Rh", "4i", 0.3355, 0, 0.7766], ["Ir", "4i", 0.3332, 0, 0.1121]], "relaxed_in": "r²SCAN", "starting_structure": "a calculated one from the Alexandria database"}, "ground_state": {"method": "r²SCAN", "program": "dft", "energy_above_hull_meV_per_atom": 36, "magnetic_order": "ferromagnetic"}, "notes_on_the_results": {"notes": ["Spin–orbit coupling is added to the collinear state by second variation. In r²SCAN the spin moments within atomic spheres are Ni1 0.78, Ni2 0.88, Rh1 0.43, Rh2 0.28, Ir 0.19 μB. The magnetic atoms are taken to be those of Ni1 and Ni2.", "The easiest direction is [−0.29 0 1]. Spins along b cost 0.58 meV per magnetic atom more, and along [1 0 0.61], the hardest, 0.81. The barrier between the first two is K = 2.38 MJ/m³, to within about 0.11 from the k-points and how they are summed.", "In meV per magnetic atom, the energy along b less that along [−0.29 0 1] is made of +0.61 from spin–orbit coupling in second variation with smearing, −0.03 from removing the smearing and +0.00 from the dipolar fields between the atoms (without a sample's shape). Half the change in each element's spin–orbit energy is Ni −0.01, Rh +0.10, Ir +0.38. That splits what two elements cause together equally between them, and would add up to the first part if second order were exact.", "Orbital moments are means over a site's atoms, projected on orthogonalised (Löwdin) atomic orbitals, in second variation, and positive where parallel to the atom's spin.", "The dipolar part is summed over the spin density of the run without spin–orbit coupling. It leaves out each atom's field on itself, taking an atom to be all the points that lie nearest to it.", "In its projected form, r²SCAN sees the spin density only along the direction that is being tested, so a tilt of the spins away from that direction has no exchange field. Symmetry lets the spins cant when they lie along some of these directions. The projected form leaves out the energy of that canting, which can exceed the whole anisotropy, and reverse its sign.", "The finest k-mesh has 10,935 points. The directions' energies are summed on it by tetrahedra, which have no smearing but converge more slowly with the k-mesh. The density, the spin and orbital moments and the elements' shares have a Gaussian smearing of 0.1 eV. The PAW data and the cutoff, of 627 eV, are the defaults of the DFT code."]}, "run_times": {"this_property": ["r²SCAN single point (9 atoms, 405 k-points, spin-polarised): 39 s on 8 vCPUs (Intel Xeon).", "NumPy and SciPy, dipolar sum over the spin density: 5 s on 8 vCPUs (Intel Xeon).", "r²SCAN single point with force-theorem magnetic anisotropy, continued from the converged state, 2 runs (9 atoms, 405 k-points, spin-polarised): 7.4 min (3,240-point k-mesh for the non-self-consistent bands) and 19 min (10,935-point k-mesh for the non-self-consistent bands) on 8 vCPUs (Intel Xeon).", "Together these used 3.6 vCPU-hours."]}}